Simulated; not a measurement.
{"formula": "Ag5OF4", "space_group": "I4/m", "property": "magnetic moments under pressure", "method": {"name": "r²SCAN, from cells of slightly less and more volume with the shape and atoms relaxed, at 0 K", "program": "dft", "known_error": "In our tests of r²SCAN on three strongly magnetic metals, the net moment's fall with pressure was within 12% of the measured one in two of them, but three times too small in YFe₂, and in 29 crystals whose d ln m/d ln V was 1 or more, another meta-GGA found no magnetic order in half, and typically differed by a factor of two in the rest."}, "notes": ["The remaining notes are on the crystal's structure and ground state.", "Without a U, r²SCAN can turn an insulating oxide or halide with moments into a metal.", "r²SCAN can give a metal moments that are too large, or that the real one lacks, and can choose the wrong order."], "caution": "Some of these results are doubtful; see the notes after them.", "values": {"log_moment_slope_with_log_volume": 0.18, "hydrostatic_bulk_modulus_GPa": 75.6}, "structure": {"cell": {"a": 7.67, "c": 4.811}, "sites": [["Ag", "2a", 0, 0, 0], ["Ag", "8h", 0.2267, 0.3978, 0], ["O", "2b", 0, 0, 0.5], ["F", "8h", 0.0575, 0.6881, 0]], "relaxed_in": "r²SCAN", "starting_structure": "a calculated one from the Alexandria database"}, "ground_state": {"method": "r²SCAN", "program": "dft", "energy_above_hull_meV_per_atom": 41, "magnetic_order": "ferromagnetic", "kind_of_order_is_decided_in_this_method": false}, "notes_on_the_results": {"notes": ["With 2% less and more volume (steps of 0.02 in ln V), and the shape and atoms relaxed, in the same magnetic order, the pressure changes by +1.61 and −1.41 GPa, which is a bulk modulus of 75.6 GPa. Each 1% of volume changes a by 0.34% and c by 0.32%.", "The integral of the spin density's size, which is 0.11 μB per atom, changes by −0.46% when squeezed and by +0.25% when stretched, so d ln m/d ln V is 0.18. The net moment changes by −0.002 and +0.001 μB per formula unit.", "In this method a strain lowers the structure's energy, so it is mechanically unstable, and these results are for it with its symmetry kept.", "The remaining notes are on the crystal's structure and ground state.", "The magnetic order is undecided, since the lowest states are too close to rank with confidence."]}, "run_times": {"this_property": ["r²SCAN relaxation in a fixed cell, 5 runs (10 atoms, 640 k-points, spin-polarised): from 16 s (1 step) to 31 s (4 steps) on 16 vCPUs (AMD EPYC), summing to 1.9 min."]}}